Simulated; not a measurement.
{"formula": "Sc2SnTe", "space_group": "I4_1/amd", "property": "plasma frequency and Fermi velocity", "method": {"name": "r²SCAN+rVV10", "program": "The DFT code and BoltzTraP2 26.3.1", "known_error": "In our tests on 28 metals, its plasma frequencies missed the measured ones by 13% in the median and were mostly too high, most of all in the magnets Fe and FeSn, at 1.7 and 2.6 times the measured."}, "notes": ["BoltzTraP2 interpolated the bands from 13022 irreducible k-points. The sums over the Fermi surface are at 300 K, without spin–orbit coupling. The plasma frequency is Drude's, unscreened. All electrons are taken to have one mean free path λ, which isn't calculated. Correlations that make electrons heavier are left out."], "values": {"plasma_frequency_eV": 2.3, "rms_fermi_velocity_1e5_m_per_s": 5.46, "resistivity_times_mean_free_path_1e-16_ohm_m2": 52.1, "lowest_plasma_frequency_eV": 2.25, "highest_plasma_frequency_eV": 2.4, "resistivity_times_mean_free_path_along_best_axis_1e-16_ohm_m2": 47.1, "resistivity_times_mean_free_path_along_worst_axis_1e-16_ohm_m2": 54.9}, "structure": {"origin_choice": 2, "cell": {"a": 5.866, "c": 11.772}, "sites": [["Sc", "8e", 0, 0.25, 0.1204], ["Sn", "4a", 0, 0.75, 0.125], ["Te", "4b", 0, 0.25, 0.375]], "relaxed_in": "r²SCAN+rVV10", "starting_structure": "a calculated one from the Alexandria database"}, "ground_state": {"method": "r²SCAN+rVV10", "program": "dft", "energy_above_hull_meV_per_atom": 36, "magnetic_order": "none"}, "notes_on_the_results": {"notes": ["The plasma frequency is 2.25 eV in the ab plane and 2.40 along c, with a root mean square of 2.30. On their own k-mesh, these sums have 0.17 states per eV and atom at the Fermi level.", "The resistivity times λ is 54.9 × 10⁻¹⁶ Ω m² in the ab plane and 47.1 along c, with a harmonic mean of 52.1."]}, "run_times": {"this_property": ["r²SCAN+rVV10 single point with band energies (8 atoms, 245 k-points, bands at 46 k-points): 14 s on 4 vCPUs (AMD EPYC).", "r²SCAN+rVV10 single point with band energies, 19 runs (8 atoms, 245 k-points): from 8 s (bands at 105 k-points) to 50 s (bands at 2,170 k-points) on 16 vCPUs (AMD EPYC), summing to 9.3 min.", "BoltzTraP2, band interpolation and Boltzmann transport, 5 runs (8 atoms, 7 bands): from 4 s (105 irreducible k-points) to 22 s (1,590 irreducible k-points) on 4 vCPUs (AMD EPYC), summing to 45 s.", "BoltzTraP2, band interpolation and Boltzmann transport, 2 runs (8 atoms, 7 bands): 2.2 min (4,641 irreducible k-points) and 16 min (13,022 irreducible k-points) on 32 vCPUs (AMD EPYC).", "Together these used 12 vCPU-hours."]}}